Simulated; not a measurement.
{"material": "amorphous SiO₂/largely crystalline HfO₂ with an oxide layer of 50% Ba and 50% Th", "family": "dipole layers between amorphous silica and largely crystalline hafnia", "design": {"dopant": "Ba", "codopant": "Th", "share": 50}, "added_cations_1e14_per_cm2": {"Ba": 3.63, "Th": 3.63}, "method": "Learned potentials made this structure. NEP89 quenched the two films, and PET-MAD relaxed them, and then, with every mass set to 25 u, melted the middle of the stack at 5000 K, held it at 3200 K for 4.5 ps, cooled it to 1400 K in 9 ps and then to 100 K, and relaxed it. r²SCAN at 500 eV (PAW, Γ point, dipole correction) then relaxed it for up to 12 steps, towards 0.12 eV/Å. Atoms tagged 0 stayed where the potentials put them, and those tagged 2 moved as one body. The undoped stacks' and crystalline oxides' values were calculated beforehand in the DFT code, with the same PAW files. A threshold shift is the vacuum step of a blank, which is the same stack with a layer of HfO₂, less this stack's.", "check_against_measurements": "This method missed its check: for six elements, differences between mean shifts were 0.32 V off, where 0.25 was allowed and predicting no change gives 0.44. That supports a large change's direction, and not its size. The other quantities are unchecked. No measured shift was compared for Ba. No measured shift was compared for Th.", "limits": "There is no silicon channel, gate metal or fixed charge, and the layer was put at the interface by hand. The potentials have no explicit long-range electrostatics. PET-MAD's energies favour large dipoles more than r²SCAN's do, so it probably exaggerates differences between layers. The slab's free faces can set its gap. The melt's height is fixed by an assumed volume for each oxide, which the added thickness mostly repeats.", "note": "This is one small glass. Its step scatters from glass to glass by 0.6 to 1.2 V, depending on the layer, so only the mean of many is a prediction. A state's shares are as the DFT code divides it among the atoms, and another division would give other shares.", "zero_of_the_shifts": "The blank only adds HfO₂ to HfO₂, which should shift nothing, yet its vacuum step lies 0.26 ± 0.05 V from that of the stack with no layer, for an unknown cause. So the zero of these shifts is unsure by about that much, and those from the blank were mostly more negative than the measured ones.", "threshold_shift_of_all_cells_V": {"mean": -1.018, "standard_error": 0.074, "cells": 128, "mean_from_the_stack_with_no_layer": -0.753}, "r2SCAN": {"vacuum_step_hafnia_less_silica_eV": -1.124, "slab_gap_eV": 4.254, "highest_filled_state_shares": {"O": 0.94, "Si": 0.04, "Hf": 0.0, "Ba": 0.01, "Th": 0.01}, "lowest_empty_state_shares": {"O": 0.39, "Si": 0.0, "Hf": 0.6, "Ba": 0.0, "Th": 0.01}, "threshold_shift_V": 0.357, "largest_force_left_eV_per_angstrom": 0.115, "dopants": {"Ba": {"effective_coordination_number": 6.12, "oxygen_bond_angstrom": 2.773, "share_of_its_oxygens_on_Si": 0.79, "share_of_its_oxygens_on_Hf": 0.38}, "Th": {"effective_coordination_number": 6.23, "oxygen_bond_angstrom": 2.377, "share_of_its_oxygens_on_Si": 0.43, "share_of_its_oxygens_on_Hf": 0.61}}, "Si_O_Si_bridges": 39, "oxygens_on_one_Si": 18, "O_O_bonds": 0}, "structure_from_the_learned_potentials": {"cell_angstrom": [10.5, 10.5, 29.0], "elements": "O Si Si O O Si Si O O Si O O O O O O Si Si O O O O O Si O O O O O Si O O Si Si Si O O O O O Si O Si O O Si O Si O O O O O O Si Si Si O Si O Si O O O O O Si Si Si O O O O O Hf O O O O O Hf O Hf O Hf O O O O Hf O O O O O Hf O Hf Hf O Hf O O Hf Hf O O O O Hf O O Hf O O Hf Hf O Hf Hf O Hf Hf O O O Hf O O O O Hf O Hf O O Hf Hf O O O O O O O Ba Ba Th Ba Ba O O O O O O O O O O Th Th Th O", "tags": "10001001011011011111001100001111101001110010110010011001110010110010011122221221212122121122222112222121121211221221121211111121211221122211111111111111111111111111", "positions_angstrom": [[2.015, 0.04, 12.451], [0.858, 0.258, 6.408], [0.683, 7.931, 6.06], [0.767, 7.976, 7.69], [9.515, 5.508, 11.409], [5.648, 7.048, 6.315], [1.409, 3.101, 6.473], [4.32, 6.135, 12.653], [6.904, 7.275, 5.262], [2.468, 9.29, 13.385], [7.077, 4.83, 12.566], [8.52, 2.298, 7.936], [3.691, 9.583, 14.378], [4.981, 0.572, 11.208], [2.857, 6.079, 7.78], [10.263, 6.924, 14.943], [4.599, 5.969, 14.251], [1.466, 1.557, 12.18], [0.796, 6.323, 9.657], [2.244, 8.456, 9.434], [10.346, 3.455, 6.215], [1.143, 9.414, 5.526], [2.302, 2.648, 12.973], [9.084, 9.623, 16.818], [4.306, 6.373, 5.659], [8.108, 4.556, 6.714], [7.948, 8.412, 7.347], [8.141, 2.042, 5.462], [7.038, 9.5, 11.859], [7.819, 2.613, 9.381], [9.616, 2.045, 15.339], [9.405, 9.52, 15.204], [3.803, 7.301, 11.606], [8.178, 8.204, 5.726], [5.746, 9.729, 10.864], [1.36, 10.481, 7.931], [1.685, 6.778, 5.532], [1.106, 1.767, 10.584], [6.28, 9.393, 9.334], [4.918, 4.388, 14.524], [8.206, 0.493, 6.016], [6.148, 6.028, 7.463], [8.483, 4.359, 11.961], [6.993, 0.261, 7.111], [6.035, 6.559, 14.755], [10.238, 8.44, 14.316], [1.627, 2.932, 8.06], [8.802, 3.104, 6.539], [10.178, 9.436, 9.754], [5.395, 8.51, 7.044], [6.852, 3.969, 8.965], [10.429, 3.938, 9.534], [3.353, 6.428, 10.336], [9.749, 0.4, 6.53], [2.838, 5.842, 6.186], [1.376, 3.152, 9.644], [9.952, 5.458, 9.791], [4.87, 8.401, 11.278], [6.639, 9.308, 7.779], [1.596, 1.596, 5.84], [9.216, 2.097, 13.802], [2.412, 4.269, 5.9], [2.548, 7.952, 12.442], [7.57, 1.159, 9.976], [9.667, 7.594, 5.537], [8.064, 9.692, 5.021], [2.288, 6.824, 9.16], [0.899, 9.18, 8.781], [7.376, 5.182, 8.031], [8.625, 5.854, 8.919], [9.177, 3.731, 13.349], [2.525, 3.908, 10.405], [4.454, 6.724, 22.167], [4.124, 8.473, 23.978], [2.975, 10.224, 23.552], [6.933, 4.974, 23.932], [9.856, 6.426, 18.607], [9.377, 8.477, 23.976], [6.975, 10.227, 21.973], [9.524, 3.804, 17.478], [0.312, 1.474, 22.446], [1.318, 8.964, 14.535], [5.568, 4.973, 22.454], [5.601, 5.032, 20.398], [2.978, 3.223, 23.55], [1.68, 4.979, 23.928], [8.332, 2.124, 19.164], [6.981, 6.718, 21.971], [6.758, 6.686, 18.759], [6.674, 7.094, 16.764], [4.451, 3.224, 22.159], [4.45, 10.227, 22.168], [9.702, 6.727, 22.163], [1.679, 1.474, 23.918], [9.376, 4.979, 23.979], [4.34, 1.403, 18.191], [8.041, 5.561, 16.034], [8.231, 6.724, 23.556], [5.566, 1.476, 22.457], [9.374, 1.47, 23.974], [8.23, 3.225, 23.561], [5.49, 8.49, 20.339], [1.726, 3.228, 21.966], [10.23, 5.638, 16.615], [2.531, 3.329, 20.036], [6.982, 3.224, 21.974], [8.239, 8.251, 17.029], [9.702, 3.228, 22.17], [2.957, 8.006, 19.097], [6.697, 10.033, 19.826], [9.696, 10.224, 22.157], [6.935, 8.474, 23.924], [6.996, 4.58, 14.592], [1.726, 10.221, 21.965], [1.73, 6.724, 21.966], [9.881, 3.4, 19.438], [6.611, 3.33, 19.718], [4.12, 1.478, 23.978], [4.715, 6.678, 19.57], [2.978, 6.723, 23.554], [3.025, 5.427, 19.687], [8.127, 2.355, 16.965], [1.347, 6.651, 19.507], [1.112, 4.482, 15.716], [8.297, 4.63, 19.997], [8.234, 8.775, 19.856], [0.317, 4.978, 22.451], [6.391, 3.015, 17.749], [1.683, 8.476, 23.923], [1.486, 3.418, 18.385], [3.036, 1.317, 19.782], [8.229, 10.223, 23.554], [6.932, 1.478, 23.933], [8.363, 6.788, 19.924], [0.504, 8.33, 20.321], [4.122, 4.97, 23.973], [0.316, 8.478, 22.448], [5.564, 8.475, 22.454], [5.42, 8.572, 16.326], [5.68, 10.455, 18.204], [4.614, 6.373, 17.536], [5.868, 1.487, 20.32], [7.126, 2.766, 15.218], [4.246, 3.343, 18.951], [3.298, 6.405, 15.09], [1.54, 1.271, 15.593], [1.348, 5.236, 13.168], [3.292, 8.303, 16.66], [6.213, 10.384, 14.435], [4.643, 3.057, 11.457], [10.471, 9.888, 17.618], [9.821, 8.688, 12.796], [1.573, 6.432, 17.43], [0.414, 1.73, 20.268], [10.463, 1.45, 12.886], [0.578, 4.857, 20.388], [3.656, 2.363, 16.534], [8.358, 3.262, 10.819], [8.039, 1.231, 13.158], [8.058, 0.366, 16.94], [1.416, 10.226, 19.449], [8.968, 10.362, 11.384], [3.106, 4.487, 16.964], [2.865, 10.407, 17.538]]}, "structure_after_r2SCAN": {"cell_angstrom": [10.5, 10.5, 29.0], "elements": "O Si Si O O Si Si O O Si O O O O O O Si Si O O O O O Si O O O O O Si O O Si Si Si O O O O O Si O Si O O Si O Si O O O O O O Si Si Si O Si O Si O O O O O Si Si Si O O O O O Hf O O O O O Hf O Hf O Hf O O O O Hf O O O O O Hf O Hf Hf O Hf O O Hf Hf O O O O Hf O O Hf O O Hf Hf O Hf Hf O Hf Hf O O O Hf O O O O Hf O Hf O O Hf Hf O O O O O O O Ba Ba Th Ba Ba O O O O O O O O O O Th Th Th O", "tags": "10001001011011011111001100001111101001110010110010011001110010110010011122221221212122121122222112222121121211221221121211111121211221122211111111111111111111111111", "positions_angstrom": [[1.908, 0.013, 12.151], [0.858, 0.258, 6.408], [0.683, 7.931, 6.06], [0.767, 7.976, 7.69], [9.463, 5.527, 11.32], [5.648, 7.048, 6.315], [1.409, 3.101, 6.473], [4.335, 6.163, 12.472], [6.904, 7.275, 5.262], [2.389, 9.347, 13.174], [7.031, 4.726, 12.38], [8.52, 2.298, 7.936], [3.594, 9.732, 14.156], [4.857, 0.632, 11.106], [2.857, 6.079, 7.78], [10.155, 7.021, 14.714], [4.568, 6.072, 14.073], [1.416, 1.567, 12.042], [0.763, 6.399, 9.66], [2.248, 8.478, 9.422], [10.346, 3.455, 6.215], [1.143, 9.414, 5.526], [2.34, 2.592, 12.821], [9.091, 9.704, 16.612], [4.306, 6.373, 5.659], [8.108, 4.556, 6.714], [7.948, 8.412, 7.347], [8.141, 2.042, 5.462], [6.934, 9.625, 11.86], [7.796, 2.616, 9.357], [9.557, 2.07, 15.245], [9.341, 9.645, 14.981], [3.781, 7.347, 11.48], [8.178, 8.204, 5.726], [5.684, 9.812, 10.817], [1.36, 10.481, 7.931], [1.685, 6.778, 5.532], [0.937, 1.858, 10.491], [6.304, 9.406, 9.331], [4.844, 4.494, 14.421], [8.206, 0.493, 6.016], [6.148, 6.028, 7.463], [8.488, 4.323, 11.855], [6.993, 0.261, 7.111], [6.016, 6.654, 14.515], [10.162, 8.535, 14.117], [1.627, 2.932, 8.06], [8.802, 3.104, 6.539], [10.139, 9.451, 9.692], [5.395, 8.51, 7.044], [6.852, 3.969, 8.965], [10.358, 4.06, 9.314], [3.36, 6.435, 10.235], [9.749, 0.4, 6.53], [2.838, 5.842, 6.186], [1.254, 3.239, 9.593], [9.906, 5.548, 9.717], [4.816, 8.469, 11.173], [6.639, 9.308, 7.779], [1.596, 1.596, 5.84], [9.198, 2.147, 13.7], [2.412, 4.269, 5.9], [2.51, 7.958, 12.315], [7.381, 1.211, 9.938], [9.667, 7.594, 5.537], [8.064, 9.692, 5.021], [2.257, 6.85, 9.118], [0.899, 9.18, 8.781], [7.376, 5.182, 8.031], [8.569, 5.953, 8.877], [9.207, 3.776, 13.248], [2.322, 4.029, 10.432], [4.379, 6.942, 21.878], [4.049, 8.691, 23.689], [2.9, 10.442, 23.263], [6.858, 5.192, 23.643], [9.792, 6.579, 18.354], [9.302, 8.694, 23.686], [6.9, 10.445, 21.683], [9.432, 3.935, 17.24], [0.236, 1.692, 22.156], [1.243, 9.046, 14.329], [5.493, 5.191, 22.164], [5.532, 5.239, 20.121], [2.903, 3.441, 23.26], [1.605, 5.197, 23.639], [8.274, 2.309, 18.964], [6.906, 6.936, 21.681], [6.684, 6.879, 18.5], [6.646, 7.24, 16.506], [4.376, 3.442, 21.87], [4.375, 10.444, 21.878], [9.628, 6.945, 21.873], [1.604, 1.692, 23.629], [9.301, 5.197, 23.689], [4.361, 1.657, 17.93], [7.964, 5.647, 15.824], [8.156, 6.942, 23.266], [5.491, 1.694, 22.168], [9.299, 1.688, 23.684], [8.155, 3.443, 23.271], [5.414, 8.71, 20.054], [1.651, 3.446, 21.677], [10.164, 5.768, 16.378], [2.485, 3.558, 19.763], [6.906, 3.442, 21.685], [8.271, 8.313, 16.796], [9.627, 3.446, 21.881], [2.888, 8.212, 18.806], [6.647, 10.241, 19.522], [9.621, 10.442, 21.868], [6.86, 8.691, 23.635], [6.922, 4.639, 14.425], [1.651, 10.439, 21.676], [1.655, 6.941, 21.676], [9.832, 3.605, 19.19], [6.545, 3.536, 19.472], [4.045, 1.696, 23.689], [4.648, 6.887, 19.304], [2.903, 6.941, 23.264], [2.953, 5.656, 19.46], [8.086, 2.411, 16.811], [1.276, 6.859, 19.225], [1.043, 4.607, 15.464], [8.215, 4.825, 19.72], [8.155, 8.96, 19.591], [0.242, 5.196, 22.162], [6.264, 2.953, 17.541], [1.608, 8.694, 23.633], [1.414, 3.645, 18.128], [3.006, 1.57, 19.5], [8.154, 10.441, 23.265], [6.857, 1.696, 23.644], [8.295, 6.983, 19.655], [0.45, 8.542, 20.038], [4.048, 5.188, 23.684], [0.24, 8.695, 22.158], [5.489, 8.693, 22.164], [5.42, 8.718, 16.026], [5.597, 10.606, 17.92], [4.55, 6.558, 17.272], [5.777, 1.693, 20.033], [7.079, 2.838, 15.059], [4.176, 3.62, 18.647], [3.256, 6.553, 14.855], [1.54, 1.402, 15.377], [1.333, 5.29, 12.933], [3.273, 8.49, 16.406], [6.088, 10.659, 14.314], [4.58, 3.136, 11.24], [10.513, 9.979, 17.348], [9.75, 8.745, 12.593], [1.507, 6.599, 17.15], [0.361, 1.928, 19.986], [10.465, 1.464, 12.846], [0.504, 5.071, 20.116], [3.607, 2.543, 16.273], [8.516, 3.193, 10.734], [8.013, 1.338, 13.012], [8.056, 0.42, 16.873], [1.434, 10.432, 19.184], [8.884, 10.424, 11.287], [3.031, 4.668, 16.681], [2.854, 10.588, 17.284]]}, "run_times": ["melt and quench of 2 cells with the learned potential PET-MAD, 64 runs (164 atoms): 2,105 to 6,146 s each on 4 vCPUs (AMD EPYC, Intel Xeon).", "r²SCAN relaxation, 128 runs (164 atoms): 163 to 2,644 s each on 16 vCPUs (AMD EPYC, Intel Xeon).", "HSE06 single point, 4 runs (164 atoms): 470 to 730 s each on 16 vCPUs (AMD EPYC, Intel Xeon)."]}